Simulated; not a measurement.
{"material": "Ga0.75Sc0.25N with B on 8.33% of the cation sites, stress-free", "wanted": "its permittivity, stiffness and piezoelectric constants", "series": ["Wurtzites with 4 B on cation sites, in a cell of 48 formula units, stress-free: the host changes", "Ga0.75Sc0.25N with n B on cation sites, in a cell of 48 formula units, stress-free: the number n changes", "Ga0.75Sc0.25N with 4 X on cation sites, in a cell of 48 formula units, stress-free: the element X changes"], "method": "Plane-wave PAW DFT in our DFT code, at 0 K, in a neutral periodic cell of 48 formula units, Ga32Sc12B4N48, with a smooth cutoff centred at 570 eV (510 in HSE06). Structures were searched with the learned potential PET-MAD, and relaxed on the forces of r²SCAN+rVV10. The cations are in one fixed quasi-random arrangement. The cell's a and c are relaxed, and it keeps its hexagonal shape. Values in r²SCAN, PBEsol, LDA and HSE06 are each relaxed again in that functional, on its own lattice. Gaps are between the last filled and the first empty level on four k-points that include Γ, after a search for lower electronic states. Optical permittivities and Born charges are by perturbation theory, on k-points that our DFT code refines. The ions' harmonic response, the stiffness and the Berry phases are by finite differences on a shifted 2×2×2 k-mesh, and in HSE06 on those four points.", "definitions": "Permittivities are relative and at fixed strain, stiffnesses are at fixed field, and piezoelectric constants are the proper ones. All are those of one domain, with no part from moving walls, hopping defects or a change of phase. Axis 3 is c, from a cation to the anion that it bonds along c, and the tensors are averaged about it. d33f = e33/C33 and e31f = e31 − e33·C13/C33 are a clamped film's, kt² = e33²/(e33² + ε₀·ε33·C33), and the sound speed is the longitudinal one at open circuit. The effective polar frequency is that at which one vibration with all the Born charges' strength would give the ions' part of the permittivity. The shifts are means along axis 3, for a field or a strain along it, and linearity is tested only there. Coordinations are Hoppe's effective ones.", "known_errors": ["Mean errors of r²SCAN+rVV10 against measurements at room temperature, with marks that were set beforehand: undoped wurtzites' stiffness, 5% on 15 values (mark 10%); undoped wurtzites' piezoelectric constants, 17% on 6 values (mark 20%); undoped wurtzites' static permittivity, 8% on 5 values (mark 15%); d33 in wurtzite alloys other than AlScN, 57% on 4 values (mark 30%), which misses; their gain in d33, 37% on 6 changes with doping (mark 50%); wurtzites' optical permittivity, 12% on 11 values (mark 10%) and 37% on 5 changes with doping (mark 50%), which misses.", "For GaN alone, the sizes were off by these amounts: static permittivity +0 to +1% (2 values); stiffness −2 to +5% (5 values); optical permittivity +1% (1 value).", "Most alloys' measured values are films' or resonators', and laboratories differ by up to about half, so that error may not all be the method's. Strained films, GaN's piezoelectric constants and hosts other than AlN, GaN and ZnO weren't checked against measurements.", "Against denser k-meshes, in three alloys, the semilocal permittivities, stiffnesses and e33 moved by 0.2% at most, and the shears' e by under 2%.", "In 8 polar cells VASP, along our DFT code's patterns of shifts, differed on average by 12.6% in the ions' part of ε33, 1.2% in e33 and 0.3% in C33.", "In 12 nitride alloys, the standard deviation between two or three quasi-random arrangements was 0 to 8% in e33, 1 to 12% in d33f and 0 to 5% in ε33."], "phases": {"wurtzite": {"static_permittivity_33": {"r²SCAN+rVV10": 12.68, "r²SCAN": 12.76, "PBEsol": 13.44, "LDA": 13.08, "HSE06": 12.29}, "static_permittivity_11": {"r²SCAN+rVV10": 11.09, "r²SCAN": 11.12, "PBEsol": 11.84, "LDA": 11.57, "HSE06": 10.69}, "optical_permittivity_33": {"r²SCAN+rVV10": 5.85, "r²SCAN": 5.83, "PBEsol": 6.38, "LDA": 6.28, "HSE06": 5.45}, "optical_permittivity_11": {"r²SCAN+rVV10": 5.68, "r²SCAN": 5.66, "PBEsol": 6.18, "LDA": 6.1, "HSE06": 5.29}, "e33_C_per_m2": {"r²SCAN+rVV10": 1.57, "r²SCAN": 1.47, "PBEsol": 1.55, "LDA": 1.67, "HSE06": 1.49}, "e31_C_per_m2": {"r²SCAN+rVV10": -0.43, "r²SCAN": -0.4, "PBEsol": -0.39, "LDA": -0.41, "HSE06": -0.41}, "e15_C_per_m2": {"r²SCAN+rVV10": -0.27, "r²SCAN": -0.24, "PBEsol": -0.25, "LDA": -0.26, "HSE06": -0.25}, "d33_pm_per_V": {"r²SCAN+rVV10": 8.9, "r²SCAN": 8.2, "PBEsol": 9.3, "LDA": 9.6, "HSE06": 8.2}, "d31_pm_per_V": {"r²SCAN+rVV10": -3.6, "r²SCAN": -3.3, "PBEsol": -3.7, "LDA": -3.8, "HSE06": -3.3}, "d15_pm_per_V": {"r²SCAN+rVV10": -3.4, "r²SCAN": -3.0, "PBEsol": -3.4, "LDA": -3.4, "HSE06": -3.0}, "d33f_pm_per_V": {"r²SCAN+rVV10": 5.84, "r²SCAN": 5.46, "PBEsol": 6.11, "LDA": 6.29, "HSE06": 5.47}, "e31f_C_per_m2": {"r²SCAN+rVV10": -1.1, "r²SCAN": -1.01, "PBEsol": -1.06, "LDA": -1.15, "HSE06": -1.03}, "thickness_coupling_kt2_percent": {"r²SCAN+rVV10": 7.5, "r²SCAN": 6.6, "PBEsol": 7.4, "LDA": 8.3, "HSE06": 7.0}, "C33_GPa": {"r²SCAN+rVV10": 268, "r²SCAN": 269, "PBEsol": 254, "LDA": 266, "HSE06": 272}, "C11_GPa": {"r²SCAN+rVV10": 276, "r²SCAN": 274, "PBEsol": 260, "LDA": 275, "HSE06": 280}, "C12_GPa": {"r²SCAN+rVV10": 132, "r²SCAN": 128, "PBEsol": 125, "LDA": 134, "HSE06": 129}, "C13_GPa": {"r²SCAN+rVV10": 116, "r²SCAN": 113, "PBEsol": 109, "LDA": 117, "HSE06": 114}, "C44_GPa": {"r²SCAN+rVV10": 79, "r²SCAN": 80, "PBEsol": 74, "LDA": 77, "HSE06": 83}, "sound_speed_along_c_km_per_s": {"r²SCAN+rVV10": 7.5, "r²SCAN": 7.5, "PBEsol": 7.3, "LDA": 7.41, "HSE06": 7.56}, "gap_eV": {"r²SCAN+rVV10": 2.3, "r²SCAN": 2.29, "PBEsol": 1.89, "LDA": 2.11, "HSE06": 3.11}, "lattice_constants_A": {"r²SCAN+rVV10": [3.247, 5.127], "r²SCAN": [3.255, 5.141], "PBEsol": [3.248, 5.131], "LDA": [3.218, 5.084], "HSE06": [3.254, 5.134]}, "what_explains_them_in_r²SCAN+rVV10": {"c_over_a": 1.579, "mean_u": 0.3788, "least_and_most_buckling_of_a_column_A": [0.44, 0.95], "volume_per_cation_site_A3": 23.41, "density_g_per_cm3": 5.151, "by_element": {"Ga": {"coordination": 4.0, "bond_A": 1.951, "bader_charge_e": 1.65, "born_charge_11_33_e": [2.69, 2.8], "shift_against_N_pm_per_MV_per_cm": 0.27, "shift_against_N_pm_per_percent_of_strain": 0.78}, "B": {"coordination": 2.9, "bond_A": 1.503, "bader_charge_e": 2.25, "born_charge_11_33_e": [2.09, 2.79], "shift_against_N_pm_per_MV_per_cm": 0.12, "shift_against_N_pm_per_percent_of_strain": 0.74}, "Sc": {"coordination": 3.9, "bond_A": 2.075, "bader_charge_e": 1.89, "born_charge_11_33_e": [3.1, 3.32], "shift_against_N_pm_per_MV_per_cm": 0.41, "shift_against_N_pm_per_percent_of_strain": 2.42}, "N": {"coordination": 3.2, "bond_A": 1.861, "bader_charge_e": -1.76, "born_charge_11_33_e": [-2.74, -2.93]}}, "largest_shear_stress_that_the_held_shape_leaves_GPa": 2.6, "effective_polar_frequency_11_33_per_cm": [526, 503], "ions'_part_of_the_permittivity_33": {"linear": 6.83, "between fields of ±1 MV/cm": 6.83}, "with_the_ions_clamped": {"e33_C_per_m2": -0.86, "C33_GPa": 409}, "ions'_part_of_e33_C_per_m2": {"linear": 2.43, "between strains of ±0.5%": 2.43}}}}, "changes": {"from": "GaN with Sc on 25% of the cation sites, stress-free", "the wurtzite phase's static permittivity along c": {"r²SCAN+rVV10": 0.18, "r²SCAN": 0.19, "PBEsol": 0.23, "LDA": 0.26, "HSE06": 0.16, "methods_agree_on_the_sign": "yes"}, "the wurtzite phase's e33, in C/m²": {"r²SCAN+rVV10": 0.05, "r²SCAN": 0.04, "PBEsol": 0.07, "LDA": 0.09, "HSE06": 0.04, "methods_agree_on_the_sign": "yes"}, "the wurtzite phase's d33 with its plane clamped, in pm/V": {"r²SCAN+rVV10": 0.2, "r²SCAN": 0.16, "PBEsol": 0.33, "LDA": 0.42, "HSE06": 0.14, "methods_agree_on_the_sign": "yes"}, "the wurtzite phase's thickness coupling kt², in %": {"r²SCAN+rVV10": 0.3, "r²SCAN": 0.2, "PBEsol": 0.6, "LDA": 0.8, "HSE06": 0.3, "methods_agree_on_the_sign": "yes"}, "the wurtzite phase's C33, in GPa": {"r²SCAN+rVV10": -1, "r²SCAN": -1, "PBEsol": -2, "LDA": -3, "HSE06": -1, "methods_agree_on_the_sign": "too close to tell"}}, "r²SCAN+rVV10_structure_of_the_wurtzite_phase": {"cell_A": [[9.742, 0.0, 0.0], [0.0, 11.249, 0.0], [0.0, 0.0, 10.255]], "fractional_positions": {"Ga": "0.9998 0.9966 0.0008; 0.1712 0.2466 0.9972; 0.0018 0.1679 0.2486; 0.1579 0.4118 0.2417; 0.9946 0.0048 0.5045; 0.1578 0.2616 0.5057; 0.0057 0.1750 0.7530; 0.0060 0.4858 0.9757; 0.1560 0.9183 0.2584; 0.9830 0.4984 0.4941; 0.1513 0.7500 0.5012; 0.9783 0.6504 0.7433; 0.1581 0.9124 0.7501; 0.3324 0.1709 0.2599; 0.5002 0.4112 0.2455; 0.5119 0.2520 0.4975; 0.3308 0.4985 0.0000; 0.4897 0.7483 0.0003; 0.5036 0.9180 0.2574; 0.5048 0.7497 0.5085; 0.5023 0.9180 0.7496; 0.8464 0.2505 0.9888; 0.6741 0.1619 0.2521; 0.6724 0.0008 0.5063; 0.8361 0.2589 0.4976; 0.6864 0.1748 0.7462; 0.8378 0.7347 0.0069; 0.8380 0.9197 0.2554; 0.6677 0.5038 0.4971; 0.8262 0.7514 0.4983; 0.6645 0.6668 0.7561; 0.8389 0.9133 0.7513", "B": "0.2068 0.3901 0.7667; 0.9952 0.7112 0.2726; 0.8864 0.3942 0.7520; 0.6157 0.5289 0.0198", "Sc": "0.1436 0.7425 0.0056; 0.3312 0.0001 0.0049; 0.5139 0.2613 0.0008; 0.3314 0.9979 0.4883; 0.3384 0.1668 0.7368; 0.5088 0.4197 0.7534; 0.3188 0.6651 0.2558; 0.3261 0.4883 0.4985; 0.3224 0.6603 0.7412; 0.6750 0.9965 0.9921; 0.8328 0.4205 0.2248; 0.6675 0.6735 0.2377", "N": "0.9989 0.0028 0.1914; 0.1699 0.2446 0.1877; 0.0007 0.1696 0.4415; 0.1455 0.4180 0.4306; 0.9996 0.0078 0.6935; 0.1637 0.2756 0.6999; 0.0088 0.1592 0.9404; 0.1848 0.4051 0.9135; 0.0098 0.4853 0.1596; 0.1298 0.7480 0.2148; 0.9899 0.6732 0.4168; 0.1499 0.9138 0.4455; 0.9584 0.4905 0.6802; 0.1410 0.7463 0.6902; 0.9845 0.6502 0.9286; 0.1595 0.9140 0.9400; 0.3300 0.9999 0.2157; 0.5038 0.2417 0.2001; 0.3307 0.1827 0.4540; 0.5097 0.4138 0.4326; 0.3287 0.9882 0.6923; 0.5201 0.2455 0.6867; 0.3406 0.1728 0.9386; 0.5180 0.4483 0.9552; 0.3306 0.4880 0.1915; 0.4869 0.7594 0.1897; 0.3286 0.6706 0.4615; 0.5140 0.9127 0.4459; 0.3027 0.4729 0.7022; 0.5036 0.7557 0.6978; 0.3255 0.6636 0.9483; 0.5002 0.9079 0.9389; 0.6696 0.9953 0.1958; 0.8354 0.2403 0.1804; 0.6750 0.1649 0.4426; 0.8239 0.4184 0.4268; 0.6746 0.0038 0.6983; 0.8495 0.2698 0.6875; 0.6822 0.1718 0.9334; 0.8701 0.3946 0.8930; 0.6489 0.5031 0.1571; 0.8642 0.7485 0.2031; 0.6634 0.6695 0.4355; 0.8340 0.9186 0.4445; 0.6409 0.5215 0.6750; 0.8258 0.7513 0.6886; 0.6590 0.6503 0.9617; 0.8453 0.8986 0.9417"}}, "run_times": ["one phase's search with PET-MAD, and its r²SCAN+rVV10 relaxations in our DFT code, 2 runs (96 atoms): 220 to 303 s each on 8 vCPUs (AMD EPYC).", "r²SCAN+rVV10 relaxations and responses to fields and strains, for 1 phase, in our DFT code (96 atoms): 126 s on one H200.", "the phases relaxed again in r²SCAN, in our DFT code, with steps from PET-MAD (96 atoms): 46 s on 8 vCPUs (AMD EPYC).", "r²SCAN relaxations and responses to fields and strains, for 1 phase, in our DFT code (96 atoms): 74 s on one H200.", "the phases relaxed again in PBEsol, in our DFT code, with steps from PET-MAD (96 atoms): 51 s on 8 vCPUs (AMD EPYC).", "PBEsol relaxations and responses to fields and strains, for 1 phase, in our DFT code (96 atoms): 76 s on one H200.", "the phases relaxed again in LDA, in our DFT code, with steps from PET-MAD (96 atoms): 43 s on 8 vCPUs (AMD EPYC).", "LDA relaxations and responses to fields and strains, for 1 phase, in our DFT code (96 atoms): 57 s on one H200.", "HSE06 relaxations and responses to fields and strains, for 1 phase, in our DFT code (96 atoms): 206 s on one H200."]}